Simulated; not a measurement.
{"material": "P-3m1 PtSe₂(0001) on P6₃/mmc Ti₂AlC(0001)", "family": "joints between two conductors", "design": {"substrate": "Ti2AlC", "film": "PtSe2", "fit": 1}, "method": "One abrupt interface between two stoichiometric slabs in vacuum, at 0 K, with the film strained to the substrate. Indices are on the axes of each space group's standard setting. Each crystal was relaxed beforehand in r²SCAN+rVV10 in VASP. The learned potential PET-MAD ranked its faces and endings, and with D3 chose the arrangement, and but for magnetic metals and some other magnets set the film's thinning and inner displacements and each slab's far face, which DFT holds as they are. r²SCAN+rVV10 in our DFT code (PAW, 480 eV, dipole correction) relaxed up to 6 Å on each side of the interface, and the same atoms of each slab alone, for up to three pairs of endings. The values are those of the pair with the highest work of separation less the cost of its two cuts, which is the potential's less what the bare slabs gain in DFT.", "check_against_measurements": {"summary": "The works were compared with published values for 30 pairs. The 6 pairs of solid elements, whose values rest on estimated surface energies, were 0.27 J/m² off (root mean square), but the 24 of a metal on a carbide, nitride or boride, mostly measured as liquid drops and then raised by 28% (the median by which the solid metals' calculated surface energies exceed their liquids' measured surface tensions), were 1.3 J/m² too high on average, and their differences hardly beat predicting none (1.15 against 1.26 J/m²). The work functions of 41 faces, nearly all of elements, were 0.31 eV off, and 0.11 eV too low on average. Works between other compounds, and the distance, are unchecked. About a fifth of the library was added after this comparison: most of its magnets, ordered alloys and semimetals, every crystal of over 24 atoms, and those with Pr, Nd or a noble gas.", "properties": {"work of separation": {"bar": "missed, with an error in a change of 1.18 J/m², against a bar of 0.45 and 1.44 for predicting no change", "least_change_taken_as_resolved": "1.45 J/m²"}, "contact potential": {"bar": "missed, with an error in a change of 0.41 eV, against a bar of 0.30 and 0.82 for predicting no change", "least_change_taken_as_resolved": "0.45 eV"}}}, "warnings": ["Nothing tests how far the two crystals would react in time, or whether this interface could be grown. Other faces, endings or oxygen contents can give very different values."], "caution": "Some of these results are doubtful; see the notes after them.", "substrate": {"formula": "Ti2AlC", "space_group": "P6_3/mmc", "lattice_lengths_A": [3.052, 3.052, 13.682], "face": "(0001)", "cells_in_the_ending": 1, "outer_planes_before_relaxing": "Ti, C at 1.1 Å, Ti at 2.3 Å", "on_the_relaxed_bare_face": "each element's outermost atom lies at a depth of 0.0 Å for Ti, 1.1 Å for C and 4.6 Å for Al", "bare_work_function_eV": 4.82}, "film": {"formula": "PtSe2", "space_group": "P-3m1", "lattice_lengths_A": [3.73, 3.73, 5.346], "face": "(0001)", "cells_in_the_ending": 1, "outer_planes_before_relaxing": "Se, Pt at 1.3 Å, Se at 2.6 Å", "on_the_relaxed_bare_face": "each element's outermost atom lies at a depth of 0.0 Å for Se and 1.3 Å for Pt", "note": "The lattice lengths are the unstrained crystal's, and the bare levels the strained film's.", "bare_work_function_eV": 4.94}, "fit": "9 cells of PtSe₂(0001) on 13 of Ti₂AlC(0001), with [1-210] along [7-5-20], in 104.9 Å² and 185 atoms; the film is strained by −1.7% and −1.7% in the plane and +2.8% along its normal", "values": {"work_of_separation_J_per_m2": 3.11, "shortest_distance_across_A": 2.43, "contact_potential_eV": 0.12}, "standard_errors": {"contact_potential_eV": 0.24}, "definitions": {"work_of_separation_J_per_m2": "The energy to part the interface into two relaxed slabs, with the film still strained.", "shortest_distance_across_A": "The shortest distance between an atom of the substrate and one of the film.", "contact_potential_eV": "The film's work function less the substrate's, on the bare faces that join.", "standard_errors": "Rough allowances for tied endings, a field in a slab, charge in r²SCAN's bands or a semimetal's gap on the k-mesh. They aren't statistical, and leave out the method's own error."}, "search": ["the learned potential PET-MAD, with D3's dispersion, relaxed 32 placings of 2 pairs of endings, and has a work of separation of 3.20 J/m² for this one", "Ti₂AlC ends, before relaxing and in one cell of its face, in Ti, C at 1.1 Å, Ti at 2.3 Å", "PtSe₂ ends, before relaxing and in one cell of its face, in Se, Pt at 1.3 Å, Se at 2.6 Å"], "other_endings": [], "bonding": "shortest distance across 2.43 Å (Se–Ti, the film's atom first); contacts within 1.17 times their covalent radii and 0.7 Å of both atoms' shortest: Se–Ti 23.8 per nm² at 2.43–3.00 Å", "structure": {"cell_A": [[-3.052, 10.572, 0.0], [-7.63, -7.929, 0.0], [0.0, 0.0, 40.32]], "symbols": "Al Ti C Ti Al Ti C Ti Al Ti C Ti Al Ti C Ti Al Ti C Ti Al Ti C Ti Al Ti C Ti Al Ti C Ti Al Ti C Ti Al Ti C Ti Al Ti C Ti Al Ti C Ti Al Ti C Ti Al Ti C Ti Al Ti C Ti Al Ti C Ti Al Ti C Ti Al Ti C Ti Al Ti C Ti Al Ti C Ti Al Ti C Ti Al Ti C Ti Al Ti C Ti Al Ti C Ti Al Ti C Ti Al Ti C Ti Se Pt Se Se Pt Se Se Pt Se Se Pt Se Se Pt Se Se Pt Se Se Pt Se Se Pt Se Se Pt Se Se Pt Se Se Pt Se Se Pt Se Se Pt Se Se Pt Se Se Pt Se Se Pt Se Se Pt Se Se Pt Se Se Pt Se Se Pt Se Se Pt Se Se Pt Se Se Pt Se Se Pt Se Se Pt Se Se Pt Se Se Pt Se", "substrate_atoms": 104, "positions_from_the_learned_potential_A": [[-6.1, -3.53, 6.69], [-4.58, -4.41, 8.92], [-6.1, -5.29, 10.09], [-6.1, -3.52, 11.23], [-4.58, -4.41, 13.48], [-6.11, -3.53, 15.71], [-6.13, -5.32, 16.85], [-4.61, -4.42, 17.94], [-7.62, -0.88, 6.69], [-6.1, -1.76, 8.92], [-7.63, -2.64, 10.09], [-7.63, -0.88, 11.23], [-6.1, -1.76, 13.48], [-7.62, -0.89, 15.71], [-7.63, -2.65, 16.83], [-6.13, -1.75, 18.0], [-9.15, 1.76, 6.69], [-7.63, 0.88, 8.92], [-9.15, -0.0, 10.09], [-9.15, 1.76, 11.23], [-7.63, 0.88, 13.48], [-9.18, 1.74, 15.74], [-9.15, -0.02, 16.9], [-7.6, 0.86, 17.94], [-4.57, -0.88, 6.69], [-3.05, -1.76, 8.92], [-4.58, -2.64, 10.09], [-4.58, -0.88, 11.23], [-3.05, -1.76, 13.48], [-4.54, -0.88, 15.75], [-4.59, -2.64, 16.9], [-3.08, -1.77, 18.13], [-6.1, 1.76, 6.69], [-4.58, 0.88, 8.92], [-6.1, -0.0, 10.09], [-6.1, 1.76, 11.23], [-4.58, 0.88, 13.48], [-6.08, 1.75, 15.7], [-6.06, -0.01, 16.85], [-4.55, 0.94, 18.03], [-7.62, 4.4, 6.69], [-6.1, 3.52, 8.92], [-7.63, 2.64, 10.09], [-7.63, 4.4, 11.23], [-6.1, 3.52, 13.48], [-7.65, 4.38, 15.7], [-7.61, 2.61, 16.85], [-6.1, 3.52, 17.93], [-3.05, 1.76, 6.69], [-1.52, 0.88, 8.92], [-3.05, -0.0, 10.09], [-3.05, 1.76, 11.23], [-1.53, 0.88, 13.48], [-3.03, 1.75, 15.74], [-3.03, 0.01, 16.97], [-1.51, 0.9, 18.13], [-4.57, 4.4, 6.69], [-3.05, 3.52, 8.92], [-4.58, 2.64, 10.09], [-4.58, 4.4, 11.23], [-3.05, 3.52, 13.48], [-4.58, 4.43, 15.7], [-4.56, 2.67, 16.85], [-3.05, 3.56, 17.95], [-6.1, 7.05, 6.69], [-4.58, 6.17, 8.92], [-6.1, 5.29, 10.09], [-6.1, 7.05, 11.23], [-4.58, 6.17, 13.48], [-6.1, 7.07, 15.74], [-6.14, 5.29, 16.85], [-4.64, 6.16, 18.03], [-7.62, -6.17, 6.69], [-9.15, 3.52, 8.92], [-10.68, 2.64, 10.09], [-7.63, -6.17, 11.23], [-9.16, 3.52, 13.48], [-7.65, -6.2, 15.75], [-3.05, 10.55, 16.97], [-9.12, 3.47, 18.03], [-1.52, 4.4, 6.69], [-7.63, -4.41, 8.92], [-1.52, 2.64, 10.09], [-1.52, 4.4, 11.23], [-7.63, -4.41, 13.48], [-1.53, 4.41, 15.71], [-1.51, 2.65, 16.9], [-7.6, -4.39, 18.01], [-3.05, 7.05, 6.69], [-9.15, -1.76, 8.92], [-3.05, 5.29, 10.09], [-3.05, 7.05, 11.23], [-9.16, -1.76, 13.48], [-3.07, 7.08, 15.75], [-3.06, 5.32, 16.85], [-9.15, -1.8, 18.0], [-1.52, -0.88, 6.69], [-3.05, 8.81, 8.92], [-4.58, 7.93, 10.09], [-1.52, -0.88, 11.23], [-3.05, 8.81, 13.48], [-1.52, -0.89, 15.81], [-4.6, 7.93, 16.97], [-3.03, 8.78, 18.13], [-3.04, 0.57, 33.63], [-3.55, -1.48, 32.28], [-5.07, -0.02, 30.96], [-3.04, 0.57, 28.21], [-3.55, -1.49, 26.87], [-5.07, -0.02, 25.53], [-3.14, 0.44, 22.91], [-3.49, -1.6, 21.55], [-5.16, -0.42, 20.02], [-6.6, 1.45, 33.63], [-7.11, -0.6, 32.28], [-8.63, 0.86, 30.96], [-6.6, 1.45, 28.21], [-7.11, -0.61, 26.87], [-8.64, 0.86, 25.53], [-6.66, 1.37, 22.99], [-7.13, -0.61, 21.66], [-8.71, 1.24, 20.08], [-10.16, 2.33, 33.63], [-3.04, 8.21, 32.28], [-1.51, -0.9, 30.96], [-10.16, 2.33, 28.21], [-3.04, 8.2, 26.87], [-1.51, -0.9, 25.53], [-10.23, 2.48, 22.91], [-2.98, 8.31, 21.55], [-1.52, -0.89, 20.07], [-4.05, 4.1, 33.63], [-4.56, 2.04, 32.28], [-6.09, 3.51, 30.96], [-4.06, 4.09, 28.21], [-4.57, 2.04, 26.87], [-6.09, 3.5, 25.53], [-3.97, 4.09, 23.0], [-4.69, 1.93, 21.7], [-6.1, 3.51, 20.4], [-7.61, 4.98, 33.63], [-8.12, 2.92, 32.28], [-6.6, -6.18, 30.96], [-7.62, 4.97, 28.21], [-8.13, 2.92, 26.87], [-6.6, -6.19, 25.53], [-7.66, 5.06, 22.99], [-8.17, 3.08, 21.69], [-6.91, -5.91, 20.03], [-8.12, -4.71, 33.63], [-1.0, 1.16, 32.28], [-2.53, 2.63, 30.96], [-8.13, -4.72, 28.21], [-1.01, 1.15, 26.87], [-2.53, 2.62, 25.53], [-8.26, -4.78, 22.95], [-1.13, 1.17, 21.56], [-2.83, 2.38, 20.07], [-5.07, 7.62, 33.63], [-5.58, 5.56, 32.28], [-4.06, -3.54, 30.96], [-5.07, 7.62, 28.21], [-5.58, 5.56, 26.87], [-4.06, -3.54, 25.53], [-4.92, 7.6, 22.91], [-5.43, 5.52, 21.7], [-3.69, -3.67, 20.07], [-5.58, -2.07, 33.63], [-6.09, -4.13, 32.28], [-7.62, -2.66, 30.96], [-5.58, -2.08, 28.21], [-6.09, -4.13, 26.87], [-7.62, -2.66, 25.53], [-5.46, -2.15, 22.94], [-6.09, -4.1, 21.66], [-7.63, -2.66, 20.15], [-9.14, -1.19, 33.63], [-2.02, 4.68, 32.28], [-3.55, 6.15, 30.96], [-9.14, -1.19, 28.21], [-2.02, 4.68, 26.87], [-3.55, 6.15, 25.53], [-9.14, -1.04, 22.94], [-2.01, 4.67, 21.66], [-3.17, 6.27, 20.02]], "relaxed_positions_A": [[-6.1, -3.53, 6.69], [-4.58, -4.41, 8.92], [-6.1, -5.29, 10.09], [-6.1, -3.52, 11.23], [-4.58, -4.41, 13.48], [-6.11, -3.54, 15.7], [-6.13, -5.32, 16.85], [-4.64, -4.43, 17.97], [-7.62, -0.88, 6.69], [-6.1, -1.76, 8.92], [-7.63, -2.64, 10.09], [-7.63, -0.88, 11.23], [-6.1, -1.76, 13.48], [-7.62, -0.87, 15.7], [-7.63, -2.64, 16.77], [-6.14, -1.77, 17.99], [-9.15, 1.76, 6.69], [-7.63, 0.88, 8.92], [-9.15, -0.0, 10.09], [-9.15, 1.76, 11.23], [-7.63, 0.88, 13.48], [-9.18, 1.75, 15.76], [-9.14, -0.0, 16.9], [-7.59, 0.84, 17.97], [-4.57, -0.88, 6.69], [-3.05, -1.76, 8.92], [-4.58, -2.64, 10.09], [-4.58, -0.88, 11.23], [-3.05, -1.76, 13.48], [-4.55, -0.88, 15.76], [-4.59, -2.65, 16.91], [-3.11, -1.75, 18.12], [-6.1, 1.76, 6.69], [-4.58, 0.88, 8.92], [-6.1, -0.0, 10.09], [-6.1, 1.76, 11.23], [-4.58, 0.88, 13.48], [-6.07, 1.76, 15.73], [-6.07, -0.0, 16.85], [-4.54, 0.93, 18.06], [-7.62, 4.4, 6.69], [-6.1, 3.52, 8.92], [-7.63, 2.64, 10.09], [-7.63, 4.4, 11.23], [-6.1, 3.52, 13.48], [-7.66, 4.38, 15.73], [-7.61, 2.61, 16.89], [-6.11, 3.52, 17.99], [-3.05, 1.76, 6.69], [-1.52, 0.88, 8.92], [-3.05, -0.0, 10.09], [-3.05, 1.76, 11.23], [-1.53, 0.88, 13.48], [-3.04, 1.75, 15.76], [-3.04, 0.02, 16.97], [-1.49, 0.92, 18.12], [-4.57, 4.4, 6.69], [-3.05, 3.52, 8.92], [-4.58, 2.64, 10.09], [-4.58, 4.4, 11.23], [-3.05, 3.52, 13.48], [-4.6, 4.44, 15.73], [-4.56, 2.68, 16.89], [-3.04, 3.58, 17.97], [-6.1, 7.05, 6.69], [-4.58, 6.17, 8.92], [-6.1, 5.29, 10.09], [-6.1, 7.05, 11.23], [-4.58, 6.17, 13.48], [-6.11, 7.07, 15.76], [-6.15, 5.28, 16.9], [-4.65, 6.19, 18.06], [-7.62, -6.17, 6.69], [-9.15, 3.52, 8.92], [-10.68, 2.64, 10.09], [-7.63, -6.17, 11.23], [-9.16, 3.52, 13.48], [-7.65, -6.2, 15.76], [-3.05, 10.55, 16.97], [-9.14, 3.46, 18.06], [-1.52, 4.4, 6.69], [-7.63, -4.41, 8.92], [-1.52, 2.64, 10.09], [-1.52, 4.4, 11.23], [-7.63, -4.41, 13.48], [-1.54, 4.41, 15.7], [-1.53, 2.66, 16.9], [-7.63, -4.38, 17.99], [-3.05, 7.05, 6.69], [-9.15, -1.76, 8.92], [-3.05, 5.29, 10.09], [-3.05, 7.05, 11.23], [-9.16, -1.76, 13.48], [-3.07, 7.08, 15.76], [-3.07, 5.32, 16.86], [-9.13, -1.78, 17.99], [-1.52, -0.88, 6.69], [-3.05, 8.81, 8.92], [-4.58, 7.93, 10.09], [-1.52, -0.88, 11.23], [-3.05, 8.81, 13.48], [-1.53, -0.88, 15.81], [-4.6, 7.93, 16.97], [-3.04, 8.76, 18.12], [-3.05, 0.59, 34.26], [-3.56, -1.47, 32.91], [-5.09, -0.0, 31.59], [-3.05, 0.58, 28.84], [-3.56, -1.47, 27.5], [-5.09, -0.0, 26.16], [-3.11, 0.41, 22.88], [-3.47, -1.63, 21.5], [-5.13, -0.52, 19.97], [-6.61, 1.47, 34.26], [-7.12, -0.59, 32.91], [-8.65, 0.88, 31.59], [-6.61, 1.46, 28.84], [-7.12, -0.59, 27.5], [-8.65, 0.88, 26.16], [-6.65, 1.37, 23.16], [-7.16, -0.97, 22.96], [-8.72, 1.38, 20.05], [-10.17, 2.35, 34.26], [-3.05, 8.22, 32.91], [-1.53, -0.88, 31.59], [-10.17, 2.34, 28.84], [-3.05, 8.22, 27.5], [-1.53, -0.88, 26.16], [-10.3, 2.48, 22.88], [-2.96, 8.37, 21.5], [-1.53, -0.88, 19.96], [-4.07, 4.11, 34.26], [-4.58, 2.06, 32.91], [-6.1, 3.52, 31.59], [-4.07, 4.11, 28.84], [-4.58, 2.05, 27.5], [-6.1, 3.52, 26.16], [-3.98, 4.12, 23.16], [-4.69, 1.95, 21.8], [-6.11, 3.52, 20.54], [-7.63, 4.99, 34.26], [-8.14, 2.94, 32.91], [-6.61, -6.17, 31.59], [-7.63, 4.99, 28.84], [-8.14, 2.93, 27.5], [-6.61, -6.17, 26.16], [-7.69, 5.07, 23.17], [-8.17, 3.07, 21.81], [-7.05, -5.87, 19.97], [-8.14, -4.7, 34.26], [-1.02, 1.17, 32.91], [-2.54, 2.64, 31.59], [-8.14, -4.7, 28.84], [-1.02, 1.17, 27.5], [-2.54, 2.64, 26.16], [-8.37, -5.18, 23.33], [-1.2, 1.18, 21.5], [-2.95, 2.33, 20.05], [-5.08, 7.64, 34.26], [-5.59, 5.58, 32.91], [-4.07, -3.52, 31.59], [-5.09, 7.63, 28.84], [-5.6, 5.58, 27.5], [-4.07, -3.53, 26.16], [-4.91, 7.66, 22.89], [-5.46, 5.53, 21.81], [-3.59, -3.72, 20.04], [-5.59, -2.06, 34.26], [-6.1, -4.11, 32.91], [-7.63, -2.64, 31.59], [-5.6, -2.06, 28.84], [-6.11, -4.12, 27.5], [-7.63, -2.65, 26.16], [-5.06, -2.01, 23.33], [-6.41, -3.9, 22.95], [-7.63, -2.65, 19.85], [-9.15, -1.17, 34.26], [-2.03, 4.7, 32.91], [-3.56, 6.17, 31.59], [-9.16, -1.18, 28.84], [-2.04, 4.69, 27.5], [-3.56, 6.16, 26.16], [-9.47, -0.74, 23.33], [-1.7, 4.86, 22.95], [-3.09, 6.4, 19.96]], "largest_force_eV_per_A": 0.031}, "notes_on_the_results": {"warnings": ["PtSe₂ has few states at its Fermi level, which its faces, strain or doping can therefore move, and it's calculated without spin–orbit coupling. On this k-mesh its slab shows a gap of 0.48 eV, within which that level is unsure, and the standard errors allow half of it.", "The crystals have begun to react or mix, and the values include that. These atoms have lost at least half of their shortest bonds to their own crystal, and are bonded to the other: 1 Se of PtSe₂ (from Pt to Ti).", "The calculated cell of PtSe₂ differs in shape from its measured one by over 5%, so the fit and the strains may not be the real crystal's."]}, "run_times": ["structure search with the learned potential PET-MAD and D3 (185 atoms): 218 s on 16 vCPUs (AMD EPYC).", "r²SCAN+rVV10 relaxation of a slab in our DFT code, 3 runs (81 to 185 atoms): 44 to 610 s each on 16 vCPUs (Intel Xeon).", "r²SCAN+rVV10 single point of a slab in our DFT code (185 atoms): 531 s on 60 vCPUs (AMD EPYC).", "r²SCAN+rVV10 single point of a slab in our DFT code, 2 runs (81 to 104 atoms): 319 to 435 s each on 16 vCPUs (Intel Xeon)."]}